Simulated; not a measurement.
{"subject": "Diffusion of one Pt adatom on Ag(110)", "series": ["Adatoms on Ag(110), in which the adatom changes", "Pt adatoms on metals' fcc (110) faces, in which the substrate's metal changes"], "substrate": "The cell has Ag₈₄ and one adatom, in 11.53 × 12.23 Å at 90°, and is 24.1 Å high. It was cut from the fcc crystal (a = 4.077 Å in r²SCAN+rVV10), with close-packed rows along x, and its lowest 36 atoms are held. The clean slab was relaxed in each semilocal method, also from one random shake, which found nothing lower by over 0.02 eV. No other reconstruction was tried, whatever the real face does.", "method": {"r²SCAN+rVV10": "Plane-wave PAW in the DFT code, with a cutoff of 570 eV (the middle of a smooth one), 3 × 3 k-points centred on Γ, Gaussian smearing of 0.15 eV extrapolated to zero, and a dipole correction. Sites and saddles were run without spin, unless a test of each found a lower magnetic state. Each site and saddle is converged to 0.03 eV/Å on DFT's own forces, and each saddle's DFT curvature along its path is negative or nearly zero, unless a doubt says otherwise. Forces had an SCF tolerance of 1e-6 eV an atom, which is looser than the default. Each energy had the default, and the program's search for lower electronic states.", "PBEsol": "Converged in the same way at its own lattice constant (-0.6%), with a cutoff of 420 eV. Its points began at r²SCAN+rVV10's, and it had no search of its own for other sites or paths.", "RPBE": "Converged in the same way at its own lattice constant (+3.3%), with a cutoff of 420 eV. Its points began at r²SCAN+rVV10's, and it had no search of its own for other sites or paths.", "search": "The learned potential PET-MAD-S v1.6.0, corrected to this case's 25 r²SCAN+rVV10 points, proposed the structures. From 7 unlike places it found 1 site and traced 2 paths between sites, and 2 exchanges with one surface atom, of which DFT followed the lowest if it came within about 0.6 eV of the hops. Every energy here is DFT's, but which sites a saddle joins, and the stability of each point in other directions, rest on that corrected potential.", "left_out": "The energies have no zero-point or thermal part, and no spin–orbit coupling. The cell is neutral, and the surface has no defects but those named."}, "known_errors": ["Against 87 measured barriers on flat faces, mostly of metals, r²SCAN+rVV10's median error is 26% (0.08 eV), more often too high than too low, which misses our mark of 20%. Between cases that share an adatom or a substrate and differ by over 0.1 eV, it has the right order in 169 of 186 pairs, with a mean error of 47% of the mean difference. The measurements have errors too, and those of different laboratories sometimes differ severalfold. On the 67 that all three have, the median errors are 25% in r²SCAN+rVV10, 26% in PBEsol and 19% in RPBE.", "Against 26 measured adsorption energies of metal atoms, nearly all on metals, r²SCAN+rVV10's median error is 26% (0.53 eV; always guessing the measured median gives 15%), and it binds too strongly in 21. That misses our mark of 10%.", "A harder search from other starts, begun on another potential, was made for 24 random cases of this sort. It changed none of 31 barriers by over 0.03 eV, and 2 more had a value in only one of the searches. Rearranged structures are only met by chance, and it met one over 0.1 eV below the usual search's lowest in 1 of those cases. In one its lowest site was 1.6 eV (20%) higher.", "In 15 random cases on flat metals, two more layers with a finer k-mesh and more vacuum changed barriers by a mean of 0.01 eV (2% of their mean size) and at most 0.03 eV, and adsorption energies by a mean of 0.04 eV (1% or less of their mean size) and at most 0.14 eV. In 1 case the larger cell gave no barrier. In one more the two cells' lowest sites were unlike structures, 2.8 eV apart.", "In 11 random cases on flat metals, a wider cell changed barriers by a mean of 0.01 eV (3% of their mean size) and at most 0.07 eV, and adsorption energies by a mean of 0.04 eV (1% of their mean size) and at most 0.11 eV. In one more the two cells' lowest sites were unlike structures, 1.1 eV apart."], "meanings": "An adsorption energy is from the clean slab and the free atom, and is negative where the atom binds. A barrier for hopping is the highest saddle on the lowest route that was found from the adatom's lowest site to a copy of it, less that site's energy. A structure counts as rearranged, and not as a site, if an atom of the slab has left its place, or if the adatom lies over 2 Å below where it would touch the slab from above (by covalent radii). In an exchange the adatom takes a surface atom's place, and that atom becomes the adatom. Its barrier also counts from the lowest site.", "doubts": ["Some of these results are doubtful; see the notes after them."], "energies_eV": {"barrier for hopping, in any other direction": {"r²SCAN+rVV10": 2.021, "PBEsol": 2.019, "RPBE": 1.568}, "barrier for exchange with a surface atom": {"r²SCAN+rVV10": 0.258, "PBEsol": 0.306, "RPBE": 0.237}, "adsorption energy": {"r²SCAN+rVV10": -5.122, "PBEsol": -5.323, "RPBE": -4.003}, "adsorption energy in the rearranged structure": {"r²SCAN+rVV10": -5.539}}, "not_found": ["r²SCAN+rVV10 has no barrier for hopping in the easiest direction, as it didn't converge on a saddle at the top of the path."], "agreement_between_methods": ["The adsorption energy spans 1.320 eV among these 3 methods, or 27% of their mean size.", "They agree on the sign of each energy that more than one of them gives."], "rates_per_second": {"about": "At 25, 100, 250 and 400 °C, for crossing one copy of that saddle from the site that its barrier counts from, by transition-state theory with no tunnelling or recrossing. Every method takes r²SCAN+rVV10's prefactors, which treat the adatom alone, on a held slab, as a quantum harmonic oscillator. The prefactors haven't been checked against measurements, and an error of 0.1 eV in a barrier changes a rate 49-fold at 25 °C and 5.6-fold at 400 °C.", "hopping, in any other direction": {"prefactor": "1.9e12, 1.9e12, 1.9e12, 1.9e12 (from vibrations of 2.1, 3.0 and 3.3 THz at the site, and 3.0 and 3.7 THz across the saddle)", "r²SCAN+rVV10": "1.3e-22, 9.9e-16, 6.6e-8, 1.4e-3", "PBEsol": "1.5e-22, 1.0e-15, 6.9e-8, 1.5e-3", "RPBE": "6.1e-15, 1.3e-9, 1.5e-3, 3.5e0", "fastest_over_slowest": "4.5e7, 1.3e6, 2.3e4, 2.5e3"}, "exchange with a surface atom": {"prefactor": "1.9e12, 1.9e12, 1.9e12, 1.9e12 (assumed to be that for hopping in any other direction, so these rates may be tenfold off or more)", "r²SCAN+rVV10": "8.5e7, 6.4e8, 6.4e9, 2.3e10", "PBEsol": "1.3e7, 1.4e8, 2.2e9, 1.0e10", "RPBE": "1.9e8, 1.2e9, 1.0e10, 3.3e10", "fastest_over_slowest": "15, 8.5, 4.6, 3.3"}}, "routes_in_r²SCAN+rVV10": {"barrier for hopping, in any other direction": "The route runs across the close-packed rows. On the corrected potential the route has 1 move, of 4.1 Å, and advances by (0.0, 4.1) Å.", "barrier for exchange with a surface atom": "On the corrected potential the Ag atom that is pushed out ends 4.8 Å from where the adatom was, across the close-packed rows."}, "sites_and_saddles_in_r²SCAN+rVV10": {"lowest site": {"place": "a hollow of the trough", "nearest_neighbours_A": "1 Ag at 2.62, 3 Ag at 2.71, 1 Ag at 2.72", "height_over_the_clean_slab's_outermost_atom_A": 1.09, "most_displaced_atom_of_the_slab": "Ag, by 0.20 Å", "adatom's_Bader_charge_e": -0.5, "adatom's_Hirshfeld_moment_muB": 0.0, "change_in_the_work_function_eV": 0.17, "atoms_around_the_adatom_A": "Pt 0.00 0.00 0.00; Ag 0.00 0.00 -2.62; Ag 1.45 2.03 -1.05; Ag 1.45 -2.04 -1.05; Ag -1.46 2.03 -1.05; Ag -1.46 -2.03 -1.05; Ag 2.88 0.00 -2.42; Ag -2.89 0.00 -2.43"}, "saddle of the hop in another direction": {"energy_over_the_lowest_site_eV": 2.021, "place": "a short bridge, on a row", "nearest_neighbours_A": "2 Ag at 2.52", "height_over_the_clean_slab's_outermost_atom_A": 1.88, "most_displaced_atom_of_the_slab": "Ag, by 0.21 Å", "adatom's_Bader_charge_e": -0.44, "adatom's_Hirshfeld_moment_muB": 0.0, "change_in_the_work_function_eV": 0.26, "adatom's_rough_share_of_the_motion_along_the_path": 0.91, "atoms_around_the_adatom_A": "Pt 0.00 0.00 0.00; Ag 1.64 0.00 -1.92; Ag -1.64 0.00 -1.92; Ag 0.00 1.99 -3.14; Ag 0.00 -1.99 -3.14; Ag 1.44 4.06 -1.87; Ag 1.44 -4.06 -1.87; Ag -1.44 4.06 -1.87; Ag -1.44 -4.06 -1.87"}, "saddle of the exchange": {"energy_over_the_lowest_site_eV": 0.258, "nearest_neighbours_A": "1 Ag at 2.59, 1 Ag at 2.65, 1 Ag at 2.70, 1 Ag at 2.77, 1 Ag at 2.78", "height_over_the_clean_slab's_outermost_atom_A": 0.75, "most_displaced_atom_of_the_slab": "Ag, by 1.14 Å, with its neighbours 1 Pt at 2.65, 1 Ag at 2.71, 1 Ag at 2.74, 1 Ag at 2.92, 1 Ag at 3.00, 1 Ag at 3.04 Å", "adatom's_Bader_charge_e": -0.52, "adatom's_Hirshfeld_moment_muB": 0.0, "change_in_the_work_function_eV": 0.16, "adatom's_rough_share_of_the_motion_along_the_path": 0.45, "atoms_around_the_adatom_A": "Pt 0.00 0.00 0.00; Ag -0.99 -0.45 -2.35; Ag 0.55 2.59 -0.17; Ag 0.54 -2.55 -0.68; Ag 1.86 -0.39 -2.01; Ag -2.21 1.53 -0.72; Ag -2.29 -2.31 -0.71; Ag 3.27 1.66 -0.71; Ag 0.49 1.64 -3.54"}, "end of the exchange": {"nearest_neighbours_A": "1 Ag at 2.72, 1 Ag at 2.73, 3 Ag at 2.76, 2 Ag at 2.82, 1 Ag at 2.84", "height_over_the_clean_slab's_outermost_atom_A": -0.16, "most_displaced_atom_of_the_slab": "Ag, by 2.65 Å, with its neighbours 1 Ag at 2.70, 1 Pt at 2.72, 1 Ag at 2.77, 1 Ag at 2.83, 1 Ag at 2.87 Å", "place": "in the place of the atom that it pushed out", "adatom's_Bader_charge_e": -0.53, "adatom's_Hirshfeld_moment_muB": 0.0, "change_in_the_work_function_eV": 0.02, "atoms_around_the_adatom_A": "Pt 0.00 0.00 0.00; Ag -1.23 -1.99 1.38; Ag 0.01 0.02 -2.73; Ag 1.43 2.06 -1.16; Ag 1.44 -2.06 -1.15; Ag -1.43 2.05 -1.17; Ag 2.81 0.00 0.18; Ag -1.44 -2.04 -1.31; Ag -2.83 0.01 0.19; Ag 2.88 0.00 -2.65; Ag -2.89 0.02 -2.67; Ag 0.00 4.11 0.16; Ag 0.03 -4.15 0.18"}}, "clean_surface": {"work_function_eV": {"r²SCAN+rVV10": 4.19, "PBEsol": 4.29, "RPBE": 3.98}, "top_layer's_d_band_centre_from_the_Fermi_level_eV": {"r²SCAN+rVV10": {"Ag": -4.32}}}, "free_atom": {"moment_muB": {"r²SCAN+rVV10": 2.0, "PBEsol": 2.0, "RPBE": 2.0}, "has_fractional_occupations_in": ["PBEsol"]}, "notes_on_the_results": {"doubts": ["The search met a structure in which the atom has gone beneath the surface, or displaced or reacted with its atoms, and which is 0.42 eV lower in r²SCAN+rVV10. So any barriers are those of a metastable adatom. In r²SCAN+rVV10 that structure is the exchange's end."]}, "run_times": ["r²SCAN+rVV10 relaxation of a bulk metal in the DFT code (1 atoms): 8 s on 8 vCPUs (AMD EPYC).", "r²SCAN+rVV10 relaxation of a clean slab (84 atoms): 518 s on 16 vCPUs (AMD EPYC).", "search for sites and paths on the learned potential PET-MAD-S v1.6.0 (85 atoms): 234 s on 8 vCPUs (AMD EPYC).", "r²SCAN+rVV10 single points that steer the search in the DFT code, 4 runs (85 atoms): 24 to 36 s each on one H100.", "search for sites and paths on the learned potential PET-MAD-S v1.6.0, corrected to the DFT points so far, 3 runs (85 atoms): 189 to 308 s each on 8 vCPUs (AMD EPYC, Intel Xeon).", "r²SCAN+rVV10 points that settle a minimum, and its search for lower states, in the DFT code, 2 runs (85 atoms): 52 to 57 s each on one H100.", "r²SCAN+rVV10 points that settle a saddle, and its search for lower states, in the DFT code, 4 runs (85 atoms): 38 to 114 s each on one H100.", "r²SCAN+rVV10 single point of a clean slab, with the search for lower states, in the DFT code (84 atoms): 41 s on one H100.", "r²SCAN+rVV10 states of a free atom in the DFT code (1 atoms): 323 s on 8 vCPUs (AMD EPYC).", "r²SCAN+rVV10 single points for the adatom's vibrations in the DFT code, 2 runs (85 atoms): 33 to 35 s each on one H100.", "PBEsol relaxation of a bulk metal in the DFT code (1 atoms): 8 s on 8 vCPUs (AMD EPYC).", "PBEsol relaxation of a clean slab, 2 runs (84 atoms): 24 to 316 s each on 16 vCPUs (AMD EPYC).", "PBEsol single point of a clean slab, with the search for lower states, in the DFT code (84 atoms): 492 s on 16 vCPUs (AMD EPYC).", "PBEsol states of a free atom in the DFT code (1 atoms): 16 s on 8 vCPUs (AMD EPYC).", "PBEsol points that settle a minimum, and its search for lower states, in the DFT code (85 atoms): 32 s on one H100.", "PBEsol points that settle a saddle, and its search for lower states, in the DFT code, 2 runs (85 atoms): 40 to 46 s each on one H100.", "RPBE relaxation of a bulk metal in the DFT code (1 atoms): 8 s on 8 vCPUs (AMD EPYC).", "RPBE relaxation of a clean slab, 2 runs (84 atoms): 24 to 328 s each on 16 vCPUs (AMD EPYC).", "RPBE single point of a clean slab, with the search for lower states, in the DFT code (84 atoms): 362 s on 16 vCPUs (AMD EPYC).", "RPBE states of a free atom in the DFT code (1 atoms): 24 s on 8 vCPUs (AMD EPYC).", "RPBE points that settle a minimum, and its search for lower states, in the DFT code (85 atoms): 28 s on one H100.", "RPBE points that settle a saddle, and its search for lower states, in the DFT code, 2 runs (85 atoms): 41 to 57 s each on one H100."]}